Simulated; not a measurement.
{"formula": "LaCo2SnN", "space_group": "Cmcm", "property": "plasma frequency and Fermi velocity", "method": {"name": "r²SCAN", "program": "The DFT code and BoltzTraP2 26.3.1", "known_error": "In our tests on 28 metals, its plasma frequencies missed the measured ones by 13% in the median and were mostly too high, most of all in the magnets Fe and FeSn, at 1.7 and 2.6 times the measured."}, "notes": ["BoltzTraP2 interpolated the bands from 297 irreducible k-points. The sums over the Fermi surface are at 300 K, without spin–orbit coupling. The plasma frequency is Drude's, unscreened. All electrons are taken to have one mean free path λ, which isn't calculated. Correlations that make electrons heavier are left out.", "These are the figures of the magnetic order that is given, and can change much with that order.", "The remaining notes are on the crystal's structure and ground state.", "r²SCAN can give a metal moments that are too large, or that the real one lacks, and can choose the wrong order.", "r²SCAN puts the magnetic metals Cr, Fe and Co too low in energy beside many of their compounds, so this crystal's energy above the hull may be too high."], "structure": {"cell": {"a": 4.048, "b": 11.722, "c": 6.971}, "sites": [["La", "4c", 0, 0.4464, 0.25], ["Co", "8f", 0, 0.1462, 0.0587], ["Sn", "4c", 0, 0.7263, 0.25], ["N", "4a", 0, 0, 0]], "relaxed_in": "r²SCAN", "starting_structure": "a calculated one from the Alexandria database"}, "values": {"plasma_frequency_eV": 2.38, "rms_fermi_velocity_1e5_m_per_s": 3.05, "resistivity_times_mean_free_path_1e-16_ohm_m2": 28.2, "lowest_plasma_frequency_eV": 1.94, "highest_plasma_frequency_eV": 2.81, "resistivity_times_mean_free_path_along_best_axis_1e-16_ohm_m2": 21.2, "resistivity_times_mean_free_path_along_worst_axis_1e-16_ohm_m2": 40.4}, "ground_state": {"method": "r²SCAN", "program": "dft", "energy_above_hull_meV_per_atom": 105, "magnetic_order": "antiferromagnetic"}, "notes_on_the_results": {"notes": ["The plasma frequency is 2.81 eV along a, 2.30 along c and 1.94 along b, with a root mean square of 2.38. On their own k-mesh, these sums have 0.38 states per eV and atom at the Fermi level.", "The resistivity times λ is 21.2 × 10⁻¹⁶ Ω m² along a, 29.1 along c and 40.4 along b, with a harmonic mean of 28.2."]}, "run_times": {"this_property": ["r²SCAN single point with band energies, 5 runs (20 atoms, 336 k-points, spin-polarised): from 46 s (bands at 54 k-points) to 98 s (bands at 320 k-points) on 16 vCPUs (AMD EPYC), summing to 6.2 min.", "BoltzTraP2, band interpolation and Boltzmann transport, 3 runs (20 atoms): from 3 s (18 bands, 54 irreducible k-points) to 5 s (22 bands, 297 irreducible k-points) on 4 vCPUs (AMD EPYC), summing to 12 s.", "Together these used 1.7 vCPU-hours."]}}